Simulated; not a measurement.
{"formula": "Sc4Ru5Al", "space_group": "P4/mmm", "property": "plasma frequency and Fermi velocity", "method": {"name": "r²SCAN", "program": "The DFT code and BoltzTraP2 26.3.1", "known_error": "In our tests on 28 metals, its plasma frequencies missed the measured ones by 13% in the median and were mostly too high, most of all in the magnets Fe and FeSn, at 1.7 and 2.6 times the measured."}, "notes": ["BoltzTraP2 interpolated the bands from 5655 irreducible k-points. The sums over the Fermi surface are at 300 K, without spin–orbit coupling. The plasma frequency is Drude's, unscreened. All electrons are taken to have one mean free path λ, which isn't calculated. Correlations that make electrons heavier are left out.", "These are the figures of the magnetic order that is given, and can change much with that order."], "caution": "The crystal's structure or ground state is in some doubt; see the notes after the results.", "values": {"plasma_frequency_eV": 6.03, "rms_fermi_velocity_1e5_m_per_s": 5.13, "resistivity_times_mean_free_path_1e-16_ohm_m2": 8.36, "lowest_plasma_frequency_eV": 4.73, "highest_plasma_frequency_eV": 6.58, "resistivity_times_mean_free_path_along_best_axis_1e-16_ohm_m2": 7.16, "resistivity_times_mean_free_path_along_worst_axis_1e-16_ohm_m2": 12.5, "spin_polarisation_of_current_percent": 2}, "structure": {"cell": {"a": 3.164, "c": 15.685}, "sites": [["Sc", "2g", 0, 0, 0.1025], ["Sc", "2g", 0, 0, 0.3076], ["Ru", "1c", 0.5, 0.5, 0], ["Ru", "2h", 0.5, 0.5, 0.2051], ["Ru", "2h", 0.5, 0.5, 0.4112], ["Al", "1b", 0, 0, 0.5]], "relaxed_in": "r²SCAN", "starting_structure": "a calculated one from the Alexandria database"}, "ground_state": {"method": "r²SCAN", "program": "dft", "energy_above_hull_meV_per_atom": 18, "magnetic_order": "ferromagnetic", "kind_of_order_is_decided_in_this_method": false}, "notes_on_the_results": {"notes": ["The plasma frequency is 6.58 eV in the ab plane and 4.73 along c, with a root mean square of 6.03.", "The resistivity times λ is 7.16 × 10⁻¹⁶ Ω m² in the ab plane and 12.5 along c, with a harmonic mean of 8.36.", "The mean plasma frequency is 4.31 eV for the majority spin and 4.22 eV for the minority spin, which add in squares. In these sums the two spins have 0.38 and 0.45 states per eV and atom, with root-mean-square velocities of 5.39 and 4.89 × 10⁵ m/s. With one relaxation time, the current's spin polarisation is 2%, in favour of the majority spin.", "The remaining notes are on the crystal's structure and ground state.", "The magnetic order is undecided, since the lowest states are too close to rank with confidence. DFT often gives a metal weak moments that the real one lacks, so this one's may not be real."]}, "run_times": {"this_property": ["r²SCAN single point with band energies, 23 runs (10 atoms, 576 k-points, spin-polarised): from 12 s (bands at 63 k-points) to 34 s (bands at 629 k-points) on 16 vCPUs (AMD EPYC), summing to 11 min.", "BoltzTraP2, band interpolation and Boltzmann transport, 5 runs (10 atoms, 22 bands): from 14 s (63 irreducible k-points) to 56 s (2,079 irreducible k-points) on 4 vCPUs (AMD EPYC), summing to 2.2 min.", "BoltzTraP2, band interpolation and Boltzmann transport (10 atoms, 22 bands, 5,655 irreducible k-points): 3.7 min on 32 vCPUs (AMD EPYC).", "Together these used 5.0 vCPU-hours."]}}